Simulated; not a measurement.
{"formula": "Zr10Bi3Sb3", "space_group": "P-62m", "property": "electric field gradients and quadrupole couplings", "method": {"name": "r²SCAN", "program": "dft", "known_error": "In our tests on 74 crystals, 83 quadrupole couplings of various elements lay typically 10% from the measured ones, and within 25% four times in five, though small ones can be far off."}, "notes": ["The gradients are for atoms at rest. Vzz is the tensor's principal value of largest size. A coupling is the size of eQVzz/h, for the isotope's tabulated quadrupole moment Q (Stone, IAEA, INDC(NDS)-0833, 2021, and for Bi arXiv:2503.19488). A site's number counts its element's sites in the structure's order. The gradients are calculated with harder PAW data than usual, which can change the gradients at elements other than Bi by about a tenth.", "Spin–orbit coupling is left out, which can move the gradients at and beside Bi and Sb. In our tests it moved some heavy elements' by next to nothing, and Bi's in Bi₂Se₃ by over half."], "caution": "Some of these results are doubtful; see the notes after them.", "values": {"sites": {"Zr1": {"Vzz_1e21_V_per_m2": 1.59, "asymmetry": 0.75, "isotope": "91Zr", "quadrupole_coupling_size_MHz": 6.77, "highest_NQR_line_MHz": 1.86}, "Zr2": {"Vzz_1e21_V_per_m2": -3.24, "asymmetry": 0.16, "isotope": "91Zr", "quadrupole_coupling_size_MHz": 13.8, "highest_NQR_line_MHz": 4.11}, "Zr3": {"Vzz_1e21_V_per_m2": -1.17, "asymmetry": 0.0, "isotope": "91Zr", "quadrupole_coupling_size_MHz": 4.98, "highest_NQR_line_MHz": 1.49}, "Bi": {"Vzz_1e21_V_per_m2": -25.2, "asymmetry": 0.26, "Vzz_axis": "at right angles to c", "isotope": "209Bi", "quadrupole_coupling_size_MHz": 258, "highest_NQR_line_MHz": 42.7}, "Sb": {"Vzz_1e21_V_per_m2": 10.1, "asymmetry": 0.66, "isotope": "121Sb", "quadrupole_coupling_size_MHz": 132, "highest_NQR_line_MHz": 37.0}}}, "structure": {"cell": {"a": 8.601, "c": 5.803}, "sites": [["Zr", "3f", 0.2182, 0, 0], ["Zr", "3g", 0.7303, 0, 0.5], ["Zr", "4h", "1/3", "2/3", 0.2565], ["Bi", "3f", 0.5995, 0, 0], ["Sb", "3g", 0.3749, 0, 0.5]], "relaxed_in": "r²SCAN", "starting_structure": "a calculated one from the Alexandria database"}, "ground_state": {"method": "r²SCAN", "program": "dft", "energy_above_hull_meV_per_atom": 43, "magnetic_order": "none"}, "notes_on_the_results": {"notes": ["By Löwdin's projections, Bi's p orbital along the axis of Vzz holds 1.27 electrons, and the two across it 1.19 each on average. These counts move charge from anions to cations, so they compare only between sites with like neighbours, and to about 0.03 electron. In our tests an imbalance of under 0.2 electron followed the gradient poorly.", "At Zr1, Zr2, Zr3 and Sb, a coarser mesh of k-points may change the gradient by up to a quarter, or by 0.04 × 10²¹ V/m² where it is small."]}, "run_times": {"this_property": ["r²SCAN single point with electric field gradients (16 atoms, 704 k-points, 800 eV cutoff): 53 s on 16 vCPUs (AMD EPYC).", "r²SCAN single point with electric field gradients (16 atoms, 324 k-points, 800 eV cutoff): 5.1 min on 4 vCPUs (Intel Xeon).", "r²SCAN single point (16 atoms, 324 k-points): 2.4 min on 4 vCPUs (Intel Xeon).", "Together these used 44 vCPU-minutes."]}}